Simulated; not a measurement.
{"formula": "IrGe4", "space_group": "P3_121", "property": "electric field gradients and quadrupole couplings", "method": {"name": "r²SCAN", "program": "dft", "known_error": "These runs use's own PAW data, which differ from the ground state's."}, "notes": ["The gradients are for atoms at rest. Vzz is the tensor's principal value of largest size. A coupling is the size of eQVzz/h, for the isotope's tabulated quadrupole moment Q (Stone, IAEA, INDC(NDS)-0833, 2021). A site's number counts its element's sites in the structure's order.", "Spin–orbit coupling is left out, which can move the gradients at and beside Ir. In our tests it moved some heavy elements' by next to nothing, and Bi's in Bi₂Se₃ by over half."], "caution": "Some of these results are doubtful; see the notes after them.", "values": {"sites": {"Ir": {"Vzz_1e21_V_per_m2": 4.61, "asymmetry": 0.34, "Vzz_axis": "at right angles to c", "isotope": "191Ir", "quadrupole_coupling_size_MHz": 91.0, "highest_NQR_line_MHz": 46.4}, "Ge1": {"Vzz_1e21_V_per_m2": 3.76, "asymmetry": 0.79, "isotope": "73Ge", "quadrupole_coupling_size_MHz": 17.8, "highest_NQR_line_MHz": 2.82}, "Ge2": {"Vzz_1e21_V_per_m2": -5.24, "asymmetry": 0.35, "isotope": "73Ge", "quadrupole_coupling_size_MHz": 24.8, "highest_NQR_line_MHz": 4.1}, "Ge3": {"Vzz_1e21_V_per_m2": 14.4, "asymmetry": 0.23, "isotope": "73Ge", "quadrupole_coupling_size_MHz": 68.3, "highest_NQR_line_MHz": 11.3}}}, "structure": {"cell": {"a": 6.233, "c": 7.804}, "sites": [["Ir", "3a", 0.3172, 0, "1/3"], ["Ge", "3b", 0.0742, 0, "5/6"], ["Ge", "3b", 0.6156, 0, "5/6"], ["Ge", "6c", 0.2194, 0.4812, 0.9501]], "relaxed_in": "r²SCAN", "starting_structure": "a calculated one from the Materials Project"}, "ground_state": {"method": "r²SCAN", "program": "dft", "energy_above_hull_meV_per_atom": 38, "magnetic_order": "none"}, "notes_on_the_results": {"notes": ["By Löwdin's projections in the DFT code, Ir's d orbitals hold 8.01 electrons, and dxy + dx²−y² − (dxz + dyz)/2 − dz² is +0.12, with z along the axis of Vzz. These counts move charge from anions to cations, so they compare only between sites with like neighbours, and to about 0.03 electron. A positive imbalance makes Vzz more positive, but uneven p orbitals, which aren't counted, often outweigh it.", "The gradient at Ir is less sure than the known error says.", "At Ge1, Ge2 and Ge3, a coarser mesh of k-points may change the gradient by up to a quarter, or by 0.04 × 10²¹ V/m² where it is small."]}, "run_times": {"this_property": ["r²SCAN single point with electric field gradients (15 atoms, 800 k-points): 3.1 min on 4 vCPUs (Intel Xeon).", "r²SCAN single point with electric field gradients on a coarser k-mesh as a check (15 atoms, 448 k-points): 60 s on 4 vCPUs (Intel Xeon).", "r²SCAN single point (15 atoms, 448 k-points): 25 s on 16 vCPUs (Intel Xeon).", "Together these used 23 vCPU-minutes."]}}